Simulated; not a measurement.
{"formula": "Cs4SnBr6", "space_group": "R-3c", "property": "electric field gradients and quadrupole couplings", "method": {"name": "r²SCAN+rVV10", "program": "dft", "known_error": "In our tests on 74 crystals, 83 quadrupole couplings of various elements lay typically 10% from the measured ones, and within 25% four times in five, though small ones can be far off."}, "notes": ["The gradients are for atoms at rest. Vzz is the tensor's principal value of largest size. A coupling is the size of eQVzz/h, for the isotope's tabulated quadrupole moment Q (Stone, IAEA, INDC(NDS)-0833, 2021). A site's number counts its element's sites in the structure's order.", "Spin–orbit coupling is left out, which can move the gradients at and beside Sn. In our tests it moved some heavy elements' by next to nothing, and Bi's in Bi₂Se₃ by over half.", "The remaining notes are on the crystal's structure and ground state.", "The gap of a halide in r²SCAN+rVV10 is typically 25 to 35% too narrow, by our tests."], "structure": {"cell": {"a": 13.548, "c": 17.217}, "sites": [["Cs", "6a", 0, 0, 0.25], ["Cs", "18e", 0.3761, 0, 0.25], ["Sn", "6b", 0, 0, 0], ["Br", "36f", 0.0288, 0.193, 0.3992]], "relaxed_in": "r²SCAN+rVV10", "starting_structure": "a calculated one from the Materials Cloud three-dimensional crystals database, as copied in the data set Massive Atomic Diversity"}, "values": {"sites": {"Cs1": {"Vzz_1e21_V_per_m2": -8.48, "asymmetry": 0.0, "isotope": "133Cs", "quadrupole_coupling_size_MHz": 0.703, "highest_NQR_line_MHz": 0.151}, "Cs2": {"Vzz_1e21_V_per_m2": -3.59, "asymmetry": 0.17, "isotope": "133Cs", "quadrupole_coupling_size_MHz": 0.298, "highest_NQR_line_MHz": 0.064}, "Sn": {"Vzz_1e21_V_per_m2": -0.46, "asymmetry": 0.0}, "Br": {"Vzz_1e21_V_per_m2": 11.8, "asymmetry": 0.19, "Vzz_axis": "towards a neighbouring Sn", "isotope": "79Br", "quadrupole_coupling_size_MHz": 87.9, "highest_NQR_line_MHz": 44.2}}}, "ground_state": {"method": "r²SCAN+rVV10", "program": "dft", "energy_above_hull_meV_per_atom": 0, "magnetic_order": "none"}, "notes_on_the_results": {"notes": ["By Löwdin's projections, Br's p orbital along the axis of Vzz holds 1.73 electrons, and the two across it 1.84 each on average. These counts move charge from anions to cations, so they compare only between sites with like neighbours, and to about 0.03 electron. In our tests an imbalance of under 0.2 electron followed the gradient poorly."]}, "run_times": {"this_property": ["r²SCAN+rVV10 single point with electric field gradients (22 atoms, 54 k-points): 12 s on 16 vCPUs (AMD EPYC).", "r²SCAN+rVV10 single point (22 atoms, 54 k-points): 22 s on 16 vCPUs (AMD EPYC).", "Together these used 9.1 vCPU-minutes."]}}